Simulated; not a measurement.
{"formula": "Ag2HfF6", "space_group": "P-62m", "property": "pair of antisites", "of": {"defect": "Ag and Hf on each other's sites", "charge": 0}, "method": {"name": "r²SCAN supercell, relaxed in a fixed cell", "program": "dft", "known_error": "It wasn't checked against measurement; in our tests larger cells changed it by up to 0.52 eV, and may change it by more where the two atoms aren't neighbours or leave their sites."}, "notes": ["Only the neutral defect was calculated, though in a crystal with a gap a charged one may cost less.", "The values leave out spin–orbit coupling.", "The remaining notes are on the crystal's structure and ground state.", "r²SCAN puts Cu's and Ag's filled d levels too high, so such a compound's gap is typically 1 to 2 eV too narrow, and can close.", "With spin–orbit coupling a gap in r²SCAN is usually too narrow, so it needn't be nearer the real one than the gap without."], "caution": "Some of these results are doubtful; see the notes after them.", "structure": {"cell": {"a": 6.143, "c": 3.411}, "sites": [["Ag", "2c", "1/3", "2/3", 0], ["Hf", "1b", 0, 0, 0.5], ["F", "3f", 0.2279, 0, 0], ["F", "3g", 0.664, 0, 0.5]], "relaxed_in": "r²SCAN", "starting_structure": "a calculated one, made by putting other elements into a structure from the Materials Project or the Crystallography Open Database and relaxing it with the learned potential PET-OMat"}, "values": {"energy_to_exchange_two_nearby_atoms_eV": null}, "ground_state": {"method": "r²SCAN", "program": "dft", "energy_above_hull_meV_per_atom": 15, "magnetic_order": "none"}, "notes_on_the_results": {"notes": ["Its energy isn't settled. One Hf lies 6.2 Å away, about as far as the supercell reaches, yet its bond to one F, which is 5.1 Å from the defect, goes from 2.21 to 2.56 Å. So the distortion may be that of the defect and its copies together, and a lone one's may differ. In a supercell of 81 atoms that repeats every 10.2 Å, the calculation gave 1.68 eV for the exchange of Ag–Hf (3.94 Å). A lone swap's energy in this crystal may be very different, so nothing here counts as a value. A learned potential (PET-OMat) gave DFT its first guess.", "The remaining notes are on the crystal's structure and ground state.", "The crystal lies 15 meV per atom above another structure of this formula, one built by analogy with a form of K₂HfF₆, in space group C2/c."]}, "run_times": {"this_property": ["The learned potential PET-OMat, relaxations of a supercell with an antisite pair (81 atoms, 1 defect position): 60 s on 16 vCPUs (Intel Xeon).", "r²SCAN relaxation in a fixed cell, 2 runs (81 atoms, 2×2×2 k-mesh): 39 s (5 steps) and 51 s (6 steps) on 16 vCPUs (AMD EPYC).", "r²SCAN single point, 3 runs (81 atoms): from 37 s (2×2×2 k-mesh, spin-polarised) to 81 s (3×3×3 k-mesh) on 16 vCPUs (AMD EPYC), summing to 2.8 min.", "r²SCAN single point, 2 runs (9 atoms): 7 s (72 k-points) and 9 s (243 k-points) on 4 vCPUs.", "Together these used 86 vCPU-minutes.", "Its runs, timed or not, include those on the perfect crystal."]}}